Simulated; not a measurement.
{"formula": "Ba3MnSn2O9", "space_group": "P-3m1", "property": "band gap", "method": {"name": "HSE06, without phonons or spin–orbit coupling, but for the values that name the coupling", "program": "dft", "known_error": "In our tests on 44 magnetic insulators of 3d metals, HSE06 missed the measured gap, mostly an edge of absorption, by 0.7 eV on average, and was usually too wide."}, "notes": ["Whether the gap is direct is judged in the zone of the magnetic cell, which is twice as large as the crystal's primitive cell and folds its bands.", "That is with the moments along c, and is only an estimate, since a magnet's band edges may be other states in the two methods.", "The remaining notes are on the crystal's structure and ground state.", "r²SCAN+U can choose the wrong magnetic order, or give one to a crystal that really has none."], "structure": {"cell": {"a": 5.736, "c": 7.024}, "sites": [["Ba", "1a", 0, 0, 0], ["Ba", "2d", "1/3", "2/3", 0.337], ["Mn", "1b", 0, 0, 0.5], ["Sn", "2d", "1/3", "2/3", 0.8272], ["O", "3e", 0.5, 0, 0], ["O", "6i", 0.1606, 0.8394, 0.6597]], "relaxed_in": "r²SCAN+U (U = 1.7 eV on Mn)", "starting_structure": "a calculated one from the Alexandria database"}, "values": {"band_gap_eV": 2.13, "gap_type": "indirect", "least_direct_gap_eV": 2.37, "band_gap_with_spin_orbit_eV": 2.13, "sizes_of_the_largest_moments_within_atomic_spheres_μB": {"Mn": 2.7}}, "ground_state": {"method": "r²SCAN+U", "program": "dft", "energy_above_hull_meV_per_atom": 49, "band_gap_eV": 1.13, "band_gap_with_spin_orbit_eV": 1.13, "magnetic_order": "antiferromagnetic"}, "notes_on_the_results": {"notes": ["Spin–orbit coupling doesn't change the gap in r²SCAN+U on this structure, and so is taken not to change HSE06's."]}, "run_times": {"this_property": ["HSE06 single point with band energies (30 atoms, 18 k-points, bands at 8 k-points, spin-polarised): 68 s on 16 vCPUs (AMD EPYC)."]}}